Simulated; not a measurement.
{"formula": "CsKCd2F6", "space_group": "P4/mmm", "property": "Bader charges", "method": {"name": "r²SCAN, with Bader's analysis of the density", "program": "our DFT code", "known_error": "In our tests on over 100 crystals, our DFT code's and VASP's mean charges of an element differed by 0.01 e in the median, and by about 0.3 e at most, in perchlorates, where our DFT code's match a calculation with all the electrons."}, "notes": ["A Bader charge is not an oxidation state: in a salt it's usually smaller, and in an alloy it also counts how the atoms share the space.", "Our own script averages the atoms' charges, and gives any maximum of the density on a bond between two like atoms of a non-metal or metalloid to those atoms.", "The remaining notes are on the crystal's structure and ground state.", "The gap of a halide in r²SCAN is typically 25 to 35% too narrow, by our tests."], "values": {"mean_charges_e": {"Cs": 0.91, "K": 0.92, "Cd": 1.49, "F": -0.8}, "mean_basin_volumes_Å3": {"Cs": 31.8, "K": 21.1, "Cd": 13.7, "F": 15.5}}, "structure": {"cell": {"a": 4.429, "c": 8.852}, "sites": [["Cs", "1a", 0, 0, 0], ["K", "1b", 0, 0, 0.5], ["Cd", "2h", 0.5, 0.5, 0.2532], ["F", "1c", 0.5, 0.5, 0], ["F", "1d", 0.5, 0.5, 0.5], ["F", "4i", 0, 0.5, 0.2613]], "relaxed_in": "r²SCAN", "starting_structure": "a calculated one, made by putting other elements into a structure from the Materials Project or the Crystallography Open Database and relaxing it with the learned potential PET-OMat"}, "ground_state": {"method": "r²SCAN", "program": "our DFT code", "energy_above_hull_meV_per_atom": 12, "magnetic_order": "none"}, "run_times": {"this_property": ["Our DFT code, r²SCAN single point with Bader charges (10 atoms, 216 k-points): 18 s on 4 vCPUs (Intel Xeon)."]}}